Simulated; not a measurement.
{"formula": "ThN", "space_group": "Fm-3m", "property": "relaxed structure and ground state", "method": {"name": "HSEsol", "program": "dft", "in_general": "The crystal is relaxed with density functional theory in a plane-wave PAW code, using HSEsol, a hybrid of PBEsol with a quarter of exact exchange at short range, with spin. DFT starts from a learned potential's guess (PET-MAD or PET-OMat) where that lies near the starting structure, and from the starting structure too where the guess goes far. A few collinear magnetic orders are tried wherever a moment survives, and the relaxation keeps the starting symmetry unless such an order lowers it. All this is at 0 K, for perfectly ordered crystals, without zero-point energy, spin–orbit coupling, a Hubbard U or long-range dispersion forces. Here r²SCAN relaxes each crystal first and searches its magnetic orders. HSEsol then relaxes it again on a coarser k-mesh, and its energy is corrected to the usual mesh by the change that r²SCAN shows between the two. In HSE06, where we tested it, that leaves an error of about 2 meV per atom in an insulator, and up to 20 in a metal. Where both functionals give a crystal no moments and a gap of over 0.15 eV, and r²SCAN shows that the coarser mesh displaces its structure, that is corrected in the same way.", "caveats": ["HSEsol keeps HSE06's screening length, which HSE06's authors chose partly by its agreement with 13 solids' measured band gaps."]}, "notes": ["Thorium has no stable isotope, so this crystal is radioactive.", "HSEsol began from r²SCAN's result, and ran on a coarser k-mesh. Its energy is corrected to the usual mesh by the change that r²SCAN shows between the two, which in a metal leaves it uncertain by 5 to 20 meV per atom."], "structure": {"cell": {"a": 5.116}, "sites": [["Th", "4a", 0, 0, 0], ["N", "4b", 0.5, 0.5, 0.5]], "relaxed_in": "HSEsol", "starting_structure": "a measured one from the Crystallography Open Database", "before_relaxation": {"space_group": "Fm-3m", "cell": {"a": 5.15}, "sites": [["Th", "4a", 0, 0, 0], ["N", "4b", 0.5, 0.5, 0.5]]}}, "values": {"volume_Å3_per_atom": 16.74, "density_g_per_cm3": 12.21, "formation_energy_eV_per_atom": -1.74, "band_gap_eV": 0.0, "magnetic_order": "none"}, "measured": ["Measured at an unlisted temperature: a = 5.150 Å (Holleck and Smailos, Journal of Nuclear Materials 91, 237, 1980; COD 1538279). The relaxed volume is 2.0% smaller."], "notes_on_the_results": {"notes": ["Relaxed ThN: space group Fm-3m, 2 atoms in the primitive cell, 16.74 Å³ per atom, 12.21 g/cm³", "Neighbours: Th has 6 N at 2.56 Å and 12 Th at 3.62 Å [ThN₆ octahedron]. N has 6 Th at 2.56 Å.", "Formation energy: −1.740 eV per atom, from fcc Th (space group Fm-3m) and N₂ molecules.", "Magnetism: no moments. No lower state with moments came from a search in r²SCAN.", "r²SCAN had relaxed the crystal to 17.27 Å³ per atom.", "Band gap (HSEsol): none, so it is a metal."]}, "run_times": {"this_calculation": ["r²SCAN single point, 6 runs (2 atoms): from 3 s (11×11×11 k-mesh) to 7 s (12×12×12 k-mesh, light settings) on 4 vCPUs, summing to 31 s.", "r²SCAN relaxation, 2 runs (2 atoms): 5 s (14×14×14 k-mesh, 5 steps) and 16 s (18×18×18 k-mesh, 4 steps) on 4 vCPUs (Intel Xeon).", "HSEsol relaxation (2 atoms, 11×11×11 k-mesh, 5 steps): 2.1 min on 16 vCPUs (Intel Xeon).", "Together these used 37 vCPU-minutes."]}}